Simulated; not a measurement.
{"formula": "TiNb2O7", "space_group": "Cm", "property": "effective masses", "method": {"name": "r²SCAN without spin–orbit coupling or phonons, as the bare bands' conductivity masses, averaged over each edge's carriers at 300 K", "program": "The DFT code and BoltzTraP2 26.3.1", "known_error": "We have no test on bands as narrow as its holes', whose masses depend strongly on the functional, and whose real carriers often hop as small polarons, while in our tests the electrons' masses of 12 semiconductors were 8% off HSE06's."}, "notes": ["A carrier's mass is the harmonic mean over directions.", "The distance to the next band is the least at one k-point, among the states within 0.1 eV of the edge.", "Values are capped at 50 mₑ. A heavier mass is only rough, and the interpolation's noise can make it far too light.", "The remaining notes are on the crystal's structure and ground state.", "The gap in r²SCAN is typically 20 to 30% too narrow, by our tests."], "structure": {"cell": {"a": 20.539, "b": 3.77, "c": 12.015, "beta": 120.13}, "sites": [["Ti", "2a", 0, 0, 0], ["Ti", "2a", 0.0789, 0, 0.6451], ["Ti", "2a", 0.2908, 0, 0.3643], ["Nb", "2a", 0.11, 0, 0.3649], ["Nb", "2a", 0.1818, 0, 0.0055], ["Nb", "2a", 0.7069, 0, 0.6413], ["Nb", "2a", 0.8213, 0, 0.0083], ["Nb", "2a", 0.892, 0, 0.6343], ["Nb", "2a", 0.9248, 0, 0.3746], ["O", "2a", 0.0259, 0, 0.4222], ["O", "2a", 0.048, 0, 0.1972], ["O", "2a", 0.0995, 0, 0.0188], ["O", "2a", 0.1261, 0, 0.815], ["O", "2a", 0.1736, 0, 0.6023], ["O", "2a", 0.2067, 0, 0.3805], ["O", "2a", 0.2504, 0, 0.1974], ["O", "2a", 0.2936, 0, 1.003], ["O", "2a", 0.3708, 0, 0.5817], ["O", "2a", 0.4037, 0, 0.3845], ["O", "2a", 0.4991, 0, -0.0004], ["O", "2a", 0.598, 0, 0.6291], ["O", "2a", 0.6261, 0, 0.4234], ["O", "2a", 0.7103, 0, 0.0074], ["O", "2a", 0.7526, 0, 0.8136], ["O", "2a", 0.7898, 0, 0.6196], ["O", "2a", 0.8264, 0, 0.4044], ["O", "2a", 0.8776, 0, 0.1976], ["O", "2a", 0.9014, 0, 0.9899], ["O", "2a", 0.9494, 0, 0.8037], ["O", "2a", 0.9754, 0, 0.5872]], "relaxed_in": "r²SCAN", "starting_structure": "a calculated one from the Materials Project"}, "values": {"electron_mass_mₑ": 0.91, "electron_masses_by_direction_mₑ": {"along b": 0.47, "at 8° from c": 1.2, "at 8° from the normal to the bc plane": 2.9}, "electron_density_of_states_mass_mₑ": 1.1, "effective_density_of_conduction_states_at_300_K_per_cm3": 2.9e+19, "conduction_bottom_at": "Γ", "distance_to_the_next_conduction_band_eV": 0.37, "hole_mass_mₑ": 12, "hole_masses_by_direction_mₑ": {"along b": 4.0, "at 5° from a": "over 50", "at 5° from the normal to the ab plane": "over 50"}, "hole_density_of_states_mass_mₑ": 14, "effective_density_of_valence_states_at_300_K_per_cm3": 1.3e+21, "valence_top_at": "Γ", "distance_to_the_next_valence_band_eV": 0.04}, "ground_state": {"method": "r²SCAN", "program": "dft", "energy_above_hull_meV_per_atom": 24, "magnetic_order": "none"}, "notes_on_the_results": {"notes": ["Holes, whose edge lies at Γ: 3.96 mₑ along b, 970 at 5° from a and 5000 at 5° from the normal to the ab plane, with a harmonic mean of 11.8. Their density-of-states mass, with all bands and valleys, is 13.9 mₑ. At the edge's own wavevector, the next band lies 0.05 eV lower. Among the states within 0.1 eV of the edge, that vertical distance falls to about 0.04 eV.", "The remaining notes are on the crystal's structure and ground state.", "Another structure of this formula, one from the Materials Project in space group P1, lies 19 meV per atom below the crystal."]}, "run_times": {"this_property": ["r²SCAN single point with band energies, 5 runs (30 atoms, 24 k-points): from 21 s (bands at 43 k-points) to 72 s (bands at 320 k-points) on 16 vCPUs (AMD EPYC), summing to 4.6 min.", "r²SCAN single point with band energies (30 atoms, 24 k-points, bands at 1 k-point): 24 s on 4 vCPUs (AMD EPYC).", "BoltzTraP2, band interpolation and Boltzmann transport (30 atoms, 5 bands, 425 irreducible k-points): 3 s on 4 vCPUs (AMD EPYC).", "Together these used 75 vCPU-minutes."]}}